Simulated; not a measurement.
{"material": "amorphous SiO₂/largely crystalline HfO₂ with an oxide layer of 50% Ba and 50% In", "family": "dipole layers between amorphous silica and largely crystalline hafnia", "design": {"dopant": "In", "codopant": "Ba", "share": 50}, "added_cations_1e14_per_cm2": {"Ba": 3.63, "In": 3.63}, "method": "Learned potentials made this structure. NEP89 quenched the two films, and PET-MAD relaxed them, and then, with every mass set to 25 u, melted the middle of the stack at 5000 K, held it at 3200 K for 4.5 ps, cooled it to 1400 K in 9 ps and then to 100 K, and relaxed it. r²SCAN at 500 eV (PAW, Γ point, dipole correction) then relaxed it for up to 12 steps, towards 0.12 eV/Å. Atoms tagged 0 stayed where the potentials put them, and those tagged 2 moved as one body. The undoped stacks' and crystalline oxides' values were calculated beforehand in the DFT code, with the same PAW files. A threshold shift is the vacuum step of a blank, which is the same stack with a layer of HfO₂, less this stack's.", "check_against_measurements": "This method missed its check: for six elements, differences between mean shifts were 0.32 V off, where 0.25 was allowed and predicting no change gives 0.44. That supports a large change's direction, and not its size. The other quantities are unchecked. No measured shift was compared for Ba. No measured shift was compared for In.", "limits": "There is no silicon channel, gate metal or fixed charge, and the layer was put at the interface by hand. The potentials have no explicit long-range electrostatics. PET-MAD's energies favour large dipoles more than r²SCAN's do, so it probably exaggerates differences between layers. The slab's free faces can set its gap. The melt's height is fixed by an assumed volume for each oxide, which the added thickness mostly repeats.", "note": "This is one small glass. Its step scatters from glass to glass by 0.6 to 1.2 V, depending on the layer, so only the mean of many is a prediction. A state's shares are as the DFT code divides it among the atoms, and another division would give other shares.", "zero_of_the_shifts": "The blank only adds HfO₂ to HfO₂, which should shift nothing, yet its vacuum step lies 0.26 ± 0.05 V from that of the stack with no layer, for an unknown cause. So the zero of these shifts is unsure by about that much, and those from the blank were mostly more negative than the measured ones.", "threshold_shift_of_all_cells_V": {"mean": -0.942, "standard_error": 0.076, "cells": 127, "mean_from_the_stack_with_no_layer": -0.672}, "r2SCAN": {"vacuum_step_hafnia_less_silica_eV": -1.805, "slab_gap_eV": 3.542, "highest_filled_state_shares": {"O": 0.92, "Si": 0.06, "Hf": 0.0, "Ba": 0.02, "In": 0.0}, "lowest_empty_state_shares": {"O": 0.56, "Si": 0.05, "Hf": 0.03, "Ba": 0.05, "In": 0.31}, "threshold_shift_V": 0.109, "largest_force_left_eV_per_angstrom": 0.077, "dopants": {"Ba": {"effective_coordination_number": 5.26, "oxygen_bond_angstrom": 2.79, "share_of_its_oxygens_on_Si": 0.67, "share_of_its_oxygens_on_Hf": 0.52}, "In": {"effective_coordination_number": 5.13, "oxygen_bond_angstrom": 2.148, "share_of_its_oxygens_on_Si": 0.47, "share_of_its_oxygens_on_Hf": 0.68}}, "Si_O_Si_bridges": 41, "oxygens_on_one_Si": 14, "O_O_bonds": 0}, "structure_from_the_learned_potentials": {"cell_angstrom": [10.5, 10.5, 29.0], "elements": "O O O O O Si Si O O O O O O O Si O O Si O O O Si Si Si Si O O Si O O O Si O Si O O O O O O O Si O O O Si O Si O O Si Si O O Si O Si O O Si Si O O O Si O Si O O Si O Si O O O O Hf Hf O Hf Hf O O O O O O O O Hf O O Hf Hf O Hf O Hf Hf O O O Hf O Hf Hf O Hf O Hf O O O O Hf O Hf Hf O Hf O Hf O Hf O O O O O O O O O O O O O O O Hf Hf Hf O O Ba Ba In O Ba O O O O O In O In O O In Ba O", "tags": "000100001100000111100001011101001111100100100110101111101101001110011110211212212211111222212122211111211222112122121222111211122212112221212112111111111111111111", "positions_angstrom": [[8.595, 2.858, 5.033], [7.49, 2.323, 7.343], [4.572, 2.184, 7.627], [2.217, 7.344, 14.005], [8.938, 7.068, 8.284], [7.246, 3.088, 5.934], [4.482, 1.883, 6.038], [7.182, 4.684, 6.216], [6.825, 4.034, 11.232], [3.004, 1.216, 9.351], [0.291, 10.341, 7.697], [3.583, 8.041, 5.581], [9.866, 8.601, 5.991], [5.073, 6.066, 6.145], [10.054, 2.414, 5.635], [10.07, 9.288, 9.955], [0.918, 7.618, 11.71], [4.065, 2.505, 9.122], [5.224, 2.213, 10.243], [5.875, 2.416, 5.354], [7.478, 7.368, 6.183], [3.532, 6.531, 6.185], [8.811, 2.454, 8.265], [5.691, 4.748, 15.683], [6.568, 6.095, 6.72], [8.673, 3.692, 9.277], [2.236, 9.364, 10.214], [5.032, 9.018, 13.485], [2.935, 6.519, 7.706], [3.504, 4.018, 9.407], [10.207, 0.818, 5.297], [3.209, 9.513, 6.169], [4.949, 8.788, 11.873], [10.378, 0.298, 13.464], [0.643, 10.238, 12.118], [3.22, 6.088, 11.953], [9.028, 1.144, 9.203], [2.65, 5.409, 5.371], [6.499, 6.269, 8.341], [3.829, 9.734, 14.329], [4.184, 0.282, 5.793], [2.167, 3.931, 5.912], [1.322, 5.517, 9.769], [8.343, 9.506, 7.81], [10.048, 2.59, 7.245], [7.666, 6.846, 9.322], [4.506, 3.53, 12.445], [9.527, 10.202, 8.707], [8.259, 5.95, 10.503], [0.786, 3.398, 5.209], [1.841, 6.608, 12.617], [5.91, 9.219, 10.618], [8.74, 0.422, 13.154], [4.854, 9.815, 9.562], [0.835, 9.088, 10.987], [2.064, 4.099, 7.547], [3.284, 10.078, 9.212], [6.532, 4.907, 14.288], [1.741, 9.798, 5.573], [8.359, 4.343, 10.742], [8.673, 8.107, 7.015], [3.147, 9.31, 7.771], [6.393, 9.936, 13.68], [7.006, 10.296, 11.149], [7.217, 0.387, 12.638], [3.262, 2.797, 5.508], [2.335, 5.307, 8.617], [6.86, 8.058, 10.039], [6.554, 1.863, 12.62], [5.74, 2.9, 11.628], [0.031, 9.628, 14.616], [0.245, 10.005, 6.107], [3.903, 2.847, 23.9], [7.391, 4.644, 18.35], [10.15, 6.396, 20.201], [1.461, 2.846, 23.961], [8.989, 1.141, 19.746], [2.61, 4.596, 23.535], [9.111, 8.095, 21.946], [1.0, 9.783, 18.521], [0.022, 6.345, 22.436], [9.151, 9.851, 23.897], [7.434, 7.952, 18.28], [4.657, 6.351, 20.253], [7.549, 1.14, 18.129], [5.084, 9.853, 20.243], [5.066, 2.81, 20.288], [9.151, 2.85, 23.899], [6.709, 2.848, 23.954], [2.609, 1.095, 23.534], [6.39, 1.098, 22.136], [10.026, 8.389, 18.091], [7.856, 4.597, 23.528], [3.621, 4.419, 19.843], [1.461, 9.844, 23.959], [0.024, 2.847, 22.431], [9.113, 1.104, 21.943], [0.924, 3.181, 18.297], [3.879, 1.096, 19.854], [10.29, 9.844, 20.294], [1.643, 3.729, 16.442], [0.058, 1.201, 18.332], [2.61, 8.094, 23.536], [0.425, 1.754, 13.818], [2.001, 5.585, 15.413], [5.272, 6.348, 22.426], [6.386, 4.598, 22.137], [7.857, 8.097, 23.529], [4.085, 4.86, 15.167], [6.359, 2.871, 18.449], [3.863, 1.098, 21.949], [7.806, 9.894, 19.912], [6.71, 6.348, 23.952], [3.903, 9.85, 23.906], [8.826, 8.103, 19.819], [3.861, 8.102, 21.95], [3.642, 8.262, 19.866], [7.86, 1.098, 23.526], [1.138, 1.097, 22.145], [0.025, 9.845, 22.43], [7.595, 6.349, 20.206], [8.828, 4.611, 19.847], [2.646, 2.568, 19.286], [5.272, 2.847, 22.428], [4.886, 4.55, 18.402], [7.774, 2.805, 19.998], [10.314, 2.935, 20.267], [1.136, 4.598, 22.149], [1.463, 6.345, 23.967], [3.906, 6.348, 23.903], [1.954, 7.886, 18.974], [6.711, 9.848, 23.954], [2.554, 10.116, 19.803], [1.948, 4.962, 19.003], [9.108, 4.604, 21.944], [3.859, 4.602, 21.946], [9.151, 6.347, 23.908], [4.973, 1.099, 18.17], [1.138, 8.092, 22.148], [6.37, 9.9, 18.385], [5.272, 9.848, 22.431], [6.196, 6.28, 18.719], [5.975, 3.295, 16.378], [6.388, 8.099, 22.138], [8.496, 8.162, 15.823], [1.559, 3.488, 11.356], [0.641, 6.438, 18.226], [2.872, 7.207, 16.377], [3.712, 1.705, 15.726], [4.9, 8.092, 18.35], [6.199, 9.423, 16.447], [6.022, 6.124, 16.573], [9.441, 3.908, 11.817], [5.272, 7.522, 14.102], [4.806, 5.504, 13.14], [0.313, 6.33, 16.135], [1.949, 8.958, 15.228], [1.197, 5.25, 13.417], [9.967, 4.53, 18.168], [4.813, 7.871, 16.192], [9.297, 3.707, 14.269], [2.081, 10.197, 16.863]]}, "structure_after_r2SCAN": {"cell_angstrom": [10.5, 10.5, 29.0], "elements": "O O O O O Si Si O O O O O O O Si O O Si O O O Si Si Si Si O O Si O O O Si O Si O O O O O O O Si O O O Si O Si O O Si Si O O Si O Si O O Si Si O O O Si O Si O O Si O Si O O O O Hf Hf O Hf Hf O O O O O O O O Hf O O Hf Hf O Hf O Hf Hf O O O Hf O Hf Hf O Hf O Hf O O O O Hf O Hf Hf O Hf O Hf O Hf O O O O O O O O O O O O O O O Hf Hf Hf O O Ba Ba In O Ba O O O O O In O In O O In Ba O", "tags": "000100001100000111100001011101001111100100100110101111101101001110011110211212212211111222212122211111211222112122121222111211122212112221212112111111111111111111", "positions_angstrom": [[8.595, 2.858, 5.033], [7.49, 2.323, 7.343], [4.572, 2.184, 7.627], [2.348, 7.697, 13.817], [8.938, 7.068, 8.284], [7.246, 3.088, 5.934], [4.482, 1.883, 6.038], [7.182, 4.684, 6.216], [6.774, 4.1, 11.156], [2.956, 1.269, 9.296], [0.291, 10.341, 7.697], [3.583, 8.041, 5.581], [9.866, 8.601, 5.991], [5.073, 6.066, 6.145], [10.054, 2.414, 5.635], [10.073, 9.319, 9.952], [0.912, 7.761, 11.646], [4.021, 2.551, 9.101], [5.107, 2.276, 10.298], [5.875, 2.416, 5.354], [7.478, 7.368, 6.183], [3.532, 6.531, 6.185], [8.811, 2.454, 8.265], [5.814, 5.288, 15.543], [6.568, 6.095, 6.72], [8.662, 3.705, 9.271], [2.301, 9.423, 10.183], [5.136, 9.258, 13.32], [2.935, 6.519, 7.706], [3.498, 4.08, 9.387], [10.207, 0.818, 5.297], [3.209, 9.513, 6.169], [4.986, 9.07, 11.723], [10.463, 0.584, 13.274], [0.731, 10.448, 11.973], [3.318, 6.34, 11.792], [9.039, 1.15, 9.198], [2.65, 5.409, 5.371], [6.499, 6.269, 8.341], [3.997, 10.048, 14.197], [4.184, 0.282, 5.793], [2.167, 3.931, 5.912], [1.303, 5.549, 9.749], [8.343, 9.506, 7.81], [10.048, 2.59, 7.245], [7.651, 6.902, 9.305], [4.522, 3.695, 12.518], [9.527, 10.202, 8.707], [8.21, 6.01, 10.501], [0.786, 3.398, 5.209], [1.953, 6.841, 12.498], [5.975, 9.408, 10.468], [8.833, 0.704, 12.945], [4.918, 9.976, 9.402], [0.881, 9.213, 10.922], [2.064, 4.099, 7.547], [3.311, 10.151, 9.158], [6.632, 5.316, 14.121], [1.741, 9.798, 5.573], [8.323, 4.402, 10.71], [8.673, 8.107, 7.015], [3.147, 9.31, 7.771], [6.608, 10.004, 13.502], [7.084, 10.495, 10.97], [7.305, 0.557, 12.472], [3.262, 2.797, 5.508], [2.335, 5.307, 8.617], [6.88, 8.169, 9.972], [6.497, 1.958, 12.595], [5.679, 3.014, 11.626], [0.106, 9.971, 14.468], [0.245, 10.005, 6.107], [3.96, 3.519, 23.704], [7.47, 5.28, 18.203], [10.236, 7.054, 20.008], [1.518, 3.518, 23.764], [9.067, 1.778, 19.547], [2.668, 5.267, 23.339], [9.168, 8.767, 21.75], [1.07, 10.421, 18.284], [0.079, 7.017, 22.24], [9.209, 10.522, 23.7], [7.503, 8.597, 18.088], [4.739, 7.01, 20.06], [7.644, 1.783, 17.934], [5.154, 10.511, 20.044], [5.142, 3.474, 20.098], [9.208, 3.522, 23.702], [6.767, 3.52, 23.757], [2.667, 1.767, 23.338], [6.448, 1.77, 21.939], [10.098, 9.024, 17.881], [7.914, 5.269, 23.331], [3.706, 5.085, 19.637], [1.518, 10.516, 23.763], [0.081, 3.519, 22.234], [9.17, 1.776, 21.746], [1.01, 3.8, 18.131], [3.951, 1.759, 19.664], [10.365, 10.506, 20.087], [1.709, 4.209, 16.267], [0.134, 1.841, 18.12], [2.667, 8.766, 23.34], [0.514, 2.045, 13.592], [2.105, 6.037, 15.29], [5.329, 7.02, 22.23], [6.443, 5.27, 21.94], [7.914, 8.768, 23.332], [4.201, 5.317, 15.069], [6.444, 3.5, 18.298], [3.92, 1.77, 21.752], [7.875, 10.541, 19.718], [6.767, 7.02, 23.756], [3.96, 10.522, 23.71], [8.905, 8.757, 19.616], [3.919, 8.773, 21.753], [3.716, 8.925, 19.663], [7.917, 1.77, 23.33], [1.196, 1.768, 21.948], [0.083, 10.517, 22.233], [7.675, 7.01, 20.023], [8.916, 5.255, 19.658], [2.716, 3.23, 19.141], [5.33, 3.519, 22.231], [4.968, 5.197, 18.198], [7.859, 3.439, 19.828], [10.389, 3.583, 20.08], [1.194, 5.27, 21.953], [1.52, 7.017, 23.77], [3.963, 7.02, 23.706], [2.018, 8.538, 18.81], [6.768, 10.52, 23.758], [2.638, 10.788, 19.533], [2.042, 5.609, 18.781], [9.165, 5.275, 21.747], [3.916, 5.273, 21.75], [9.209, 7.019, 23.711], [5.05, 1.749, 17.981], [1.196, 8.764, 21.951], [6.44, 10.545, 18.188], [5.329, 10.52, 22.234], [6.289, 6.923, 18.539], [6.15, 3.857, 16.252], [6.445, 8.77, 21.941], [8.543, 8.653, 15.588], [1.52, 3.595, 11.393], [0.738, 7.082, 18.033], [2.984, 7.688, 16.229], [3.929, 2.153, 15.457], [4.963, 8.721, 18.147], [6.232, 10.055, 16.268], [6.169, 6.693, 16.379], [9.383, 4.0, 11.819], [5.314, 7.786, 13.958], [4.886, 5.77, 12.979], [0.452, 6.912, 15.952], [2.025, 9.32, 15.066], [1.336, 5.53, 13.353], [10.056, 5.159, 17.987], [4.896, 8.432, 16.003], [9.309, 3.93, 14.259], [2.144, 10.703, 16.607]]}, "run_times": ["melt and quench of 2 cells with the learned potential PET-MAD, 64 runs (162 atoms): 2,210 to 11,181 s each on 4 vCPUs (AMD EPYC, Intel Xeon).", "r²SCAN relaxation, 127 runs (162 atoms): 112 to 1,257 s each on 16 vCPUs (AMD EPYC, Intel Xeon).", "HSE06 single point, 4 runs (162 atoms): 539 to 985 s each on 16 vCPUs (AMD EPYC, Intel Xeon)."]}